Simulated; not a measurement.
{"formula": "LiSrLa3FeO8", "space_group": "Amm2", "property": "electric field gradients and quadrupole couplings", "method": {"name": "r²SCAN+U (U = 2.5 eV on Fe)", "program": "dft", "known_error": "In our tests on 74 crystals, none a known magnet or with a U, 83 quadrupole couplings lay typically 10% from the measured ones, but small ones can be far off, and in four salts with nearly degenerate d orbitals Fe's Mössbauer splittings were mostly 1.6 to 3 times too large."}, "notes": ["The gradients are for atoms at rest. Vzz is the tensor's principal value of largest size. A coupling is the size of eQVzz/h, for the isotope's tabulated quadrupole moment Q (Stone, IAEA, INDC(NDS)-0833, 2021). A site's number counts its element's sites in the structure's order.", "The gradients are those of the magnetic state, whose order, uneven filling of the orbitals or slight distortion can give a site a gradient or an asymmetry that the structure's symmetry forbids. Where it makes a site's atoms differ, the largest is given. An NQR line leaves out the hyperfine field of that order, which would split it.", "The remaining notes are on the crystal's structure and ground state.", "In our tests on oxides, the gap in r²SCAN with a U missed measured ones by 0.5 eV on average, and was about as often too wide as too narrow.", "r²SCAN+U can choose the wrong magnetic order, or give one to a crystal that really has none."], "caution": "Some of these results are doubtful; see the notes after them.", "structure": {"cell": {"a": 5.321, "b": 5.32, "c": 12.962}, "sites": [["Li", "2a", 0, 0, 0], ["Sr", "2b", 0.5, 0, 0.1295], ["La", "2a", 0, 0, 0.3465], ["La", "2a", 0, 0, 0.6282], ["La", "2b", 0.5, 0, 0.8504], ["Fe", "2b", 0.5, 0, 0.4877], ["O", "2a", 0, 0, 0.1673], ["O", "2a", 0, 0, 0.8075], ["O", "2b", 0.5, 0, 0.3211], ["O", "2b", 0.5, 0, 0.6641], ["O", "8f", 0.2568, 0.2408, 0.4861]], "relaxed_in": "r²SCAN+U (U = 2.5 eV on Fe)", "starting_structure": "a calculated one from the Materials Project"}, "values": {"sites": {"Li": {"Vzz_1e21_V_per_m2": 0.08, "asymmetry": 0.36, "isotope": "7Li", "quadrupole_coupling_size_MHz": 0.077, "highest_NQR_line_MHz": 0.039}, "Sr": {"Vzz_1e21_V_per_m2": -3.44, "asymmetry": 0.2, "isotope": "87Sr", "quadrupole_coupling_size_MHz": 25.3, "highest_NQR_line_MHz": 4.21}, "La1": {"Vzz_1e21_V_per_m2": -16.7, "asymmetry": 0.08, "Vzz_axis": "along c (towards a neighbouring O)", "isotope": "139La", "quadrupole_coupling_size_MHz": 83.2, "highest_NQR_line_MHz": 17.8}, "La2": {"Vzz_1e21_V_per_m2": -15.5, "asymmetry": 0.03, "Vzz_axis": "along c (towards a neighbouring O)", "isotope": "139La", "quadrupole_coupling_size_MHz": 77.1, "highest_NQR_line_MHz": 16.5}, "La3": {"Vzz_1e21_V_per_m2": -12.0, "asymmetry": 0.13, "Vzz_axis": "along c (towards a neighbouring O)", "isotope": "139La", "quadrupole_coupling_size_MHz": 60.0, "highest_NQR_line_MHz": 12.8}, "Fe": {"Vzz_1e21_V_per_m2": 5.99, "asymmetry": 0.1}, "O1": {"Vzz_1e21_V_per_m2": -2.57, "asymmetry": 0.36, "isotope": "17O", "quadrupole_coupling_size_MHz": 1.59, "highest_NQR_line_MHz": 0.466}, "O2": {"Vzz_1e21_V_per_m2": -3.22, "asymmetry": 0.13, "isotope": "17O", "quadrupole_coupling_size_MHz": 1.99, "highest_NQR_line_MHz": 0.595}, "O3": {"Vzz_1e21_V_per_m2": 1.03, "asymmetry": 0.46, "isotope": "17O", "quadrupole_coupling_size_MHz": 0.635, "highest_NQR_line_MHz": 0.183}, "O4": {"Vzz_1e21_V_per_m2": 1.17, "asymmetry": 0.94, "isotope": "17O", "quadrupole_coupling_size_MHz": 0.722, "highest_NQR_line_MHz": 0.193}, "O5": {"Vzz_1e21_V_per_m2": 5.45, "asymmetry": 0.68, "isotope": "17O", "quadrupole_coupling_size_MHz": 3.38, "highest_NQR_line_MHz": 0.942}}}, "ground_state": {"method": "r²SCAN+U", "program": "dft", "energy_above_hull_meV_per_atom": 0, "magnetic_order": "antiferromagnetic"}, "notes_on_the_results": {"notes": ["Where the asymmetry is near 1, Vzz's sign and axis say little.", "The remaining notes are on the crystal's structure and ground state.", "The electrons with a U may settle in several states, and this is the lowest that a search found in this cell."]}, "run_times": {"this_property": ["r²SCAN+U single point with electric field gradients (28 atoms, 150 k-points, spin-polarised): 64 s on 16 vCPUs (Intel Xeon)."]}}